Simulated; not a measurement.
{"formula": "MnO(SO4)", "space_group": "Pnma", "property": "a calculation that gave no result", "of": {"calculation": "the phonons' Boltzmann equation", "settings": {"functional": "r2SCAN+U", "temperature": 300, "grain": 100}}, "method": {"name": "the phonons' Boltzmann equation, for the crystal as relaxed in r²SCAN+U (U = 1.7 eV on Mn)", "program": "dft"}, "notes": ["The remaining notes are on the crystal's structure and ground state.", "In our tests on oxides, the gap in r²SCAN with a U missed measured ones by 0.5 eV on average, and was about as often too wide as too narrow.", "r²SCAN+U can choose the wrong magnetic order, or give one to a crystal that really has none."], "caution": "The crystal's structure or ground state is in some doubt; see the notes after the results.", "structure": {"cell": {"a": 6.864, "b": 6.19, "c": 7.143}, "sites": [["Mn", "4c", 0.126, 0.25, 0.245], ["S", "4c", 0.3723, 0.25, 0.6268], ["O", "4c", 0.0554, 0.25, 0.9858], ["O", "4c", 0.196, 0.25, 0.5097], ["O", "4c", 0.3758, 0.25, 0.1827], ["O", "8d", 0.1252, 0.5639, 0.2546]], "relaxed_in": "r²SCAN+U (U = 1.7 eV on Mn)", "starting_structure": "a guess, made by putting other elements into another crystal's structure, and relaxing or resizing it with learned potentials"}, "ground_state": {"method": "r²SCAN+U", "program": "dft", "energy_above_hull_meV_per_atom": 118, "magnetic_order": "antiferromagnetic"}, "notes_on_the_results": {"notes": ["The conductivity isn't settled, since in 5 of the 13 pairs of displaced supercells the electrons settled with other magnetic moments than the crystal's at rest.", "The remaining notes are on the crystal's structure and ground state.", "Another structure of this formula, one from the Materials Project in space group P-1, lies 23 meV per atom below the crystal.", "Another structure of this formula, one from the Materials Project in space group C2/c, lies 13 meV per atom below the crystal.", "In rougher runs, whose k-points may differ, another magnetic order lies only 2.7 meV per Mn above the one that is given, and has a gap in r²SCAN+U that is about 0.3 eV narrower."]}, "run_times": {"this_calculation": ["Drawing of randomly displaced supercells: 4 s on 4 vCPUs (AMD EPYC).", "r²SCAN+U single point, 30 runs (spin-polarised): from 61 s (168 atoms, 6 k-points) to 10 min (280 atoms, 2 k-points) on 16 vCPUs, summing to 1.8 h.", "Together these used 29 vCPU-hours."]}}